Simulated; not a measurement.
{"material": "amorphous SiO₂/largely crystalline HfO₂ with an oxide layer of Sc, at 3.6×10¹⁴ cations/cm²", "family": "thinner and thicker dipole layers between amorphous silica and largely crystalline hafnia", "design": {"dopant": "Sc", "codopant": null, "share": 50, "cations": 4}, "added_cations_1e14_per_cm2": {"Sc": 3.63}, "method": "Learned potentials made this structure. NEP89 quenched the two films, and PET-MAD relaxed them, and then, with every mass set to 25 u, melted the middle of the stack at 5000 K, held it at 3200 K for 4.5 ps, cooled it to 1400 K in 9 ps and then to 100 K, and relaxed it. r²SCAN at 500 eV (PAW, Γ point, dipole correction) then relaxed it for up to 12 steps, towards 0.12 eV/Å. Atoms tagged 0 stayed where the potentials put them, and those tagged 2 moved as one body. The undoped stacks' and crystalline oxides' values were calculated beforehand in the DFT code, with the same PAW files. A threshold shift is the vacuum step of a blank, which is the same stack with a layer of HfO₂, less this stack's. The blank's layer has as many cations as this one. What HSE06 adds to the blank is taken from a blank with eight. No cell was tested for whether bonds still join the silica to the hafnia.", "check_against_measurements": "At this dose the method failed its check. With La, Al and Y, mean shifts from the blank were 0.165 V off, where predicting no shift gives 0.166, though the three came out in the measured order. From the stack with no layer, which wasn't the check's zero, they were 0.05 V off. The measured values were interpolated or scaled from other doses, and the other elements and quantities are unchecked at this one. Measured with Sc alone, in other stacks: −0.05 V for a whole film of its oxide, with fixed charge taken out (Adachi et al., ECS Transactions 11(4), 157, 2007).", "limits": "There is no silicon channel, gate metal or fixed charge, and the layer was put at the interface by hand. The potentials have no explicit long-range electrostatics. PET-MAD's energies favour large dipoles more than r²SCAN's do, so it probably exaggerates differences between layers. The slab's free faces can set its gap. The melt's height is fixed by an assumed volume for each oxide, which the added thickness mostly repeats.", "note": "This is one small glass. Its step scatters from glass to glass by 0.6 to 1.2 V, depending on the layer, so only the mean of many is a prediction. A state's shares are as the DFT code divides it among the atoms, and another division would give other shares.", "zero_of_the_shifts": "The blank only adds HfO₂ to HfO₂, which should shift nothing, yet its vacuum step lies 0.21 ± 0.05 V from that of the stack with no layer, for an unknown cause. So the zero of these shifts is unsure by about that much, and those from the blank were mostly more negative than the measured ones. This layer's mean shift is negative from the blank and positive from the stack with no layer, so the calculation doesn't show which way it moves a threshold.", "threshold_shift_of_all_cells_V": {"mean": -0.007, "standard_error": 0.067, "cells": 128, "mean_from_the_stack_with_no_layer": 0.206}, "r2SCAN": {"vacuum_step_hafnia_less_silica_eV": -1.9, "slab_gap_eV": 3.943, "highest_filled_state_shares": {"O": 0.94, "Si": 0.01, "Hf": 0.03, "Sc": 0.03}, "lowest_empty_state_shares": {"O": 0.4, "Si": 0.0, "Hf": 0.59, "Sc": 0.0}, "threshold_shift_V": 0.025, "largest_force_left_eV_per_angstrom": 0.185, "dopants": {"Sc": {"effective_coordination_number": 4.61, "oxygen_bond_angstrom": 2.068, "share_of_its_oxygens_on_Si": 0.55, "share_of_its_oxygens_on_Hf": 0.75}}, "Si_O_Si_bridges": 41, "oxygens_on_one_Si": 14, "O_O_bonds": 0}, "structure_from_the_learned_potentials": {"cell_angstrom": [10.5, 10.5, 28.0], "elements": "O Si Si Si O O O Si O O O Si Si O Si O Si Si Si O Si O O Si O O O Si Si O O O O O Si O O Si O O Si O O O O Si O O Si O O O O Si O Si O O O Si Si O O Si O O O O O O O O Hf O O Hf O O O O Hf O O Hf Hf O Hf O O O Hf O Hf O O O O O Hf O Hf O O O Hf O O Hf O O Hf Hf O O Hf O O O O Hf Hf O O O O Hf O Hf O O Hf O O O Hf O O O Hf O Hf O O Hf Sc Sc Sc O O O O O Sc O", "tags": "1110001111100100011011100101100111000101100000110010101100000111001000012121221112122112221111122121211122121111212222112211112222121122222211211111111111", "positions_angstrom": [[2.872, 3.517, 12.529], [4.204, 3.959, 11.764], [6.274, 7.571, 9.454], [1.159, 3.825, 6.244], [6.919, 7.622, 6.26], [6.469, 1.469, 6.482], [10.224, 3.964, 10.13], [9.585, 2.64, 10.874], [8.207, 9.513, 13.728], [7.599, 0.209, 11.444], [3.791, 0.291, 11.297], [8.874, 3.632, 6.57], [10.361, 4.846, 8.745], [1.785, 3.406, 16.748], [3.841, 4.795, 6.048], [1.033, 4.197, 7.831], [7.846, 0.888, 7.159], [7.258, 1.178, 10.189], [4.707, 10.274, 10.074], [4.77, 3.497, 5.649], [5.954, 6.278, 12.197], [10.093, 1.185, 10.327], [2.104, 0.617, 13.473], [8.081, 8.376, 7.144], [1.217, 0.791, 8.481], [7.06, 5.446, 13.015], [1.856, 8.238, 7.662], [5.308, 2.031, 16.79], [0.523, 10.492, 9.722], [8.982, 2.022, 6.863], [10.392, 9.069, 9.114], [5.45, 3.186, 12.484], [5.494, 8.84, 10.16], [4.541, 5.544, 11.957], [2.26, 1.358, 7.378], [3.602, 4.779, 7.647], [3.718, 9.927, 8.872], [7.201, 0.048, 13.014], [2.317, 4.683, 5.456], [7.971, 2.604, 10.555], [9.841, 3.0, 14.076], [7.567, 8.204, 8.703], [1.594, 2.268, 6.23], [10.159, 4.002, 5.618], [4.715, 6.122, 5.726], [6.066, 3.047, 6.532], [3.17, 8.924, 12.939], [5.66, 1.072, 9.942], [0.318, 7.854, 8.137], [0.245, 6.421, 8.911], [1.392, 9.994, 11.029], [8.157, 9.908, 6.603], [0.633, 3.878, 14.518], [4.162, 3.597, 8.59], [9.998, 1.678, 15.117], [4.726, 8.854, 13.562], [7.372, 3.883, 6.008], [3.384, 2.216, 8.191], [7.768, 0.681, 8.744], [3.17, 9.232, 7.495], [5.41, 7.195, 6.736], [4.062, 3.798, 10.16], [6.599, 6.672, 10.752], [2.536, 10.283, 12.144], [5.585, 6.609, 8.251], [2.811, 0.039, 6.602], [9.438, 1.831, 18.614], [9.612, 7.793, 7.017], [8.996, 4.578, 7.892], [4.389, 8.449, 6.804], [5.712, 3.369, 8.104], [5.648, 10.064, 13.055], [4.153, 0.01, 22.116], [4.391, 9.063, 15.136], [5.626, 0.011, 20.731], [3.332, 0.312, 18.299], [2.861, 8.768, 22.488], [8.146, 7.009, 20.536], [3.072, 5.104, 15.024], [9.855, 6.161, 15.016], [0.341, 1.918, 17.174], [8.149, 3.51, 20.537], [6.81, 8.758, 18.788], [4.154, 3.511, 22.118], [6.738, 5.263, 21.022], [4.17, 8.993, 18.332], [0.482, 5.276, 16.296], [5.621, 7.012, 20.728], [0.054, 1.76, 22.539], [0.054, 8.762, 22.541], [6.528, 3.284, 14.122], [4.676, 2.754, 15.419], [8.012, 3.308, 18.329], [2.226, 0.399, 16.654], [1.735, 5.346, 18.925], [2.9, 0.012, 20.53], [5.301, 8.759, 22.544], [1.714, 8.72, 18.812], [9.406, 3.51, 22.119], [5.537, 7.504, 13.22], [1.487, 5.265, 21.016], [0.467, 9.046, 15.377], [9.878, 6.561, 17.579], [9.886, 2.656, 12.478], [1.491, 1.763, 21.015], [0.37, 7.014, 20.726], [1.811, 6.957, 16.832], [6.741, 1.761, 21.024], [5.091, 0.413, 16.93], [6.986, 1.63, 18.976], [5.807, 8.919, 16.925], [8.083, 7.058, 18.339], [5.626, 3.512, 20.731], [7.288, 5.205, 18.787], [1.49, 8.763, 21.014], [0.375, 0.012, 20.725], [0.052, 5.262, 22.541], [5.299, 5.262, 22.544], [8.49, 3.826, 14.404], [2.766, 3.672, 18.49], [9.403, 7.011, 22.118], [8.152, 0.005, 20.538], [4.138, 5.056, 18.046], [9.328, 8.695, 18.716], [1.741, 1.773, 18.85], [8.383, 0.014, 18.439], [2.898, 3.513, 20.534], [9.408, 0.009, 22.117], [8.112, 5.263, 22.492], [8.114, 1.763, 22.493], [0.342, 8.417, 17.376], [2.858, 5.267, 22.487], [6.348, 4.95, 15.393], [6.78, 2.719, 16.752], [6.739, 8.761, 21.021], [2.894, 7.02, 20.532], [0.373, 3.513, 20.726], [2.862, 1.764, 22.487], [4.15, 7.013, 22.116], [5.302, 1.761, 22.544], [3.119, 7.112, 18.358], [4.635, 7.177, 16.864], [8.112, 8.76, 22.494], [4.617, 5.374, 16.135], [2.285, 9.774, 14.971], [7.956, 6.06, 14.774], [2.596, 3.313, 14.411], [4.269, 2.277, 18.079], [7.293, 7.379, 16.476], [7.273, 1.438, 13.869], [10.11, 10.471, 17.21], [9.719, 3.804, 17.154], [9.186, 10.254, 15.249], [7.591, 10.108, 16.6]]}, "structure_after_r2SCAN": {"cell_angstrom": [10.5, 10.5, 28.0], "elements": "O Si Si Si O O O Si O O O Si Si O Si O Si Si Si O Si O O Si O O O Si Si O O O O O Si O O Si O O Si O O O O Si O O Si O O O O Si O Si O O O Si Si O O Si O O O O O O O O Hf O O Hf O O O O Hf O O Hf Hf O Hf O O O Hf O Hf O O O O O Hf O Hf O O O Hf O O Hf O O Hf Hf O O Hf O O O O Hf Hf O O O O Hf O Hf O O Hf O O O Hf O O O Hf O Hf O O Hf Sc Sc Sc O O O O O Sc O", "tags": "1110001111100100011011100101100111000101100000110010101100000111001000012121221112122112221111122121211122121111212222112211112222121122222211211111111111", "positions_angstrom": [[3.106, 3.196, 12.542], [4.436, 3.654, 11.781], [6.259, 7.578, 9.427], [1.159, 3.825, 6.244], [6.919, 7.622, 6.26], [6.469, 1.469, 6.482], [10.212, 3.948, 10.118], [9.524, 2.612, 10.774], [8.129, 9.036, 13.427], [7.573, 0.129, 11.348], [3.769, 0.329, 11.264], [8.874, 3.632, 6.57], [10.361, 4.846, 8.745], [1.732, 2.857, 16.497], [3.841, 4.795, 6.048], [1.033, 4.197, 7.831], [7.846, 0.888, 7.159], [7.223, 1.174, 10.161], [4.703, 10.278, 10.062], [4.77, 3.497, 5.649], [6.102, 6.206, 12.151], [9.985, 1.175, 10.176], [2.114, 0.568, 13.469], [8.081, 8.376, 7.144], [1.217, 0.791, 8.481], [7.471, 5.79, 12.834], [1.856, 8.238, 7.662], [5.216, 1.604, 16.718], [0.475, 10.505, 9.679], [8.982, 2.022, 6.863], [10.392, 9.069, 9.114], [5.661, 2.76, 12.434], [5.496, 8.848, 10.154], [4.868, 5.167, 12.15], [2.26, 1.358, 7.378], [3.602, 4.779, 7.647], [3.718, 9.927, 8.872], [7.192, -0.304, 12.851], [2.317, 4.683, 5.456], [7.908, 2.61, 10.512], [9.768, 2.684, 13.947], [7.567, 8.204, 8.703], [1.594, 2.268, 6.23], [10.159, 4.002, 5.618], [4.715, 6.122, 5.726], [6.066, 3.047, 6.532], [3.085, 8.874, 12.753], [5.632, 1.081, 9.909], [0.318, 7.854, 8.137], [0.245, 6.421, 8.911], [1.316, 10.083, 11.024], [8.157, 9.908, 6.603], [0.578, 3.532, 14.336], [4.162, 3.597, 8.59], [9.962, 1.334, 14.913], [4.63, 8.717, 13.397], [7.372, 3.883, 6.008], [3.384, 2.216, 8.191], [7.768, 0.681, 8.744], [3.17, 9.232, 7.495], [5.41, 7.195, 6.736], [4.153, 3.734, 10.177], [6.518, 6.592, 10.643], [2.507, 10.309, 12.075], [5.585, 6.609, 8.251], [2.811, 0.039, 6.602], [9.317, 1.407, 18.408], [9.612, 7.793, 7.017], [8.996, 4.578, 7.892], [4.389, 8.449, 6.804], [5.712, 3.369, 8.104], [5.586, 9.932, 12.948], [4.021, -0.386, 21.828], [4.255, 8.814, 14.966], [5.494, -0.385, 20.443], [3.205, -0.15, 18.103], [2.729, 8.371, 22.2], [8.014, 6.613, 20.249], [2.765, 4.687, 15.051], [9.939, 5.817, 14.819], [0.228, 1.498, 16.966], [8.017, 3.114, 20.25], [6.713, 8.362, 18.53], [4.022, 3.114, 21.831], [6.606, 4.867, 20.734], [4.081, 8.54, 18.116], [0.579, 4.916, 16.029], [5.489, 6.615, 20.441], [-0.077, 1.364, 22.251], [-0.078, 8.365, 22.253], [6.484, 2.683, 14.209], [4.548, 2.314, 15.337], [7.975, 2.93, 18.083], [2.087, -0.064, 16.48], [1.627, 4.948, 18.583], [2.768, -0.385, 20.242], [5.17, 8.363, 22.256], [1.603, 8.363, 18.544], [9.274, 3.114, 21.831], [5.392, 7.38, 13.039], [1.355, 4.868, 20.729], [0.328, 8.737, 15.074], [9.822, 6.192, 17.33], [9.834, 2.45, 12.353], [1.359, 1.366, 20.728], [0.238, 6.617, 20.438], [1.738, 6.713, 16.538], [6.609, 1.364, 20.736], [4.994, -0.004, 16.808], [6.845, 1.258, 18.669], [5.697, 8.494, 16.686], [8.04, 6.661, 18.087], [5.494, 3.115, 20.444], [7.212, 4.806, 18.503], [1.358, 8.367, 20.726], [0.243, -0.384, 20.437], [-0.08, 4.866, 22.254], [5.167, 4.866, 22.257], [8.384, 3.466, 14.299], [2.68, 3.264, 18.206], [9.272, 6.615, 21.83], [8.02, -0.392, 20.25], [4.061, 4.645, 17.749], [9.234, 8.328, 18.458], [1.623, 1.369, 18.615], [8.24, -0.39, 18.158], [2.766, 3.117, 20.247], [9.276, -0.388, 21.83], [7.98, 4.867, 22.204], [7.983, 1.367, 22.205], [0.222, 8.071, 17.078], [2.726, 4.87, 22.2], [6.164, 4.583, 14.894], [6.681, 2.334, 16.483], [6.607, 8.365, 20.734], [2.762, 6.624, 20.244], [0.241, 3.117, 20.438], [2.73, 1.367, 22.199], [4.019, 6.616, 21.829], [5.17, 1.364, 22.256], [3.017, 6.725, 18.066], [4.509, 6.78, 16.538], [7.98, 8.364, 22.207], [4.498, 4.984, 15.825], [2.14, 9.427, 14.766], [8.004, 5.654, 14.657], [2.483, 2.775, 14.288], [4.183, 1.855, 17.981], [7.198, 6.955, 16.261], [7.465, 0.92, 13.918], [9.929, 10.092, 16.913], [9.681, 3.4, 16.94], [8.999, 9.951, 14.953], [7.439, 9.691, 16.32]]}, "run_times": ["melt and quench of 2 cells with the learned potential PET-MAD, 64 runs (154 atoms): 1,883 to 4,346 s each on 4 vCPUs (AMD EPYC, Intel Xeon).", "r²SCAN relaxation, 128 runs (154 atoms): 101 to 874 s each on 16 vCPUs (AMD EPYC, Intel Xeon).", "HSE06 single point, 4 runs (154 atoms): 328 to 434 s each on 16 vCPUs (AMD EPYC)."]}